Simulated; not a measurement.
{"formula": "LiB6O9F", "space_group": "Pna2_1", "property": "relaxed structure and formation energy", "method": {"name": "r²SCAN", "program": "dft", "known_error": "On oxides and halides in our tests, it missed measured formation enthalpies by 0.07 eV per atom and volumes by 1% on average. Its competing phases and elements may have used any of our builds. Put on one zero, their energies agreed within 0.13 meV per atom in nine of ten, but about one magnetic run in fifty ended in another state."}, "notes": ["A learned potential took the relaxation's first steps, and DFT finished it. No distortion of lower symmetry was looked for, except any that an order of spins or orbitals brings, so the crystal may be unstable against one.", "The hull is built from a list of measured and predicted phases of these elements, in the same method. Most of those were relaxed by a learned potential and then loosely by DFT, which in a few left the potential's cell as it was.", "A label such as B1 counts that element's sites, in the structure's order.", "The formation energy is relative to bcc Li, α-rhombohedral B, O₂ molecules and F₂ molecules.", "Our list of phases has no other structure of this formula, so none was compared.", "The gap in r²SCAN is typically 20 to 30% too narrow, by our tests."], "structure": {"cell": {"a": 7.62, "b": 8.536, "c": 10.854}, "sites": [["Li", "4a", 0.2364, 0.1978, 0.0005], ["B", "4a", 0.043, 0.4028, 0.167], ["B", "4a", 0.051, 0.6562, 0.2597], ["B", "4a", 0.0627, 0.1497, 0.2586], ["B", "4a", 0.0992, 0.9123, 0.3783], ["B", "4a", 0.1283, 0.8951, 0.9271], ["B", "4a", 0.1354, 0.3914, 0.5876], ["O", "4a", 0.0625, 0.7954, 0.8393], ["O", "4a", 0.0677, 0.0442, 0.9374], ["O", "4a", 0.0647, 0.2906, 0.672], ["O", "4a", 0.0836, 0.5479, 0.5847], ["O", "4a", 0.101, 0.2495, 0.1613], ["O", "4a", 0.1066, 0.745, 0.3535], ["O", "4a", 0.1105, 0.5027, 0.2524], ["O", "4a", 0.1383, 0.0083, 0.2713], ["O", "4a", 0.2486, 0.3328, 0.5042], ["F", "4a", 0.2359, 0.9302, 0.4694]], "relaxed_in": "r²SCAN", "before_relaxation": {"source": "a calculated one from the Materials Project", "space_group": "Pna2_1", "cell": {"a": 7.883, "b": 8.651, "c": 10.958}, "sites": [["Li", "4a", 0.2375, 0.1992, 0], ["B", "4a", 0.0386, 0.4041, 0.1679], ["B", "4a", 0.0467, 0.6581, 0.2567], ["B", "4a", 0.0581, 0.1516, 0.2605], ["B", "4a", 0.0944, 0.9129, 0.3765], ["B", "4a", 0.1284, 0.8974, 0.9277], ["B", "4a", 0.137, 0.3935, 0.5866], ["O", "4a", 0.0645, 0.7962, 0.8415], ["O", "4a", 0.0683, 0.0455, 0.9366], ["O", "4a", 0.0676, 0.2915, 0.6691], ["O", "4a", 0.0851, 0.549, 0.5851], ["O", "4a", 0.0952, 0.2518, 0.1641], ["O", "4a", 0.1021, 0.7475, 0.3491], ["O", "4a", 0.1049, 0.5055, 0.2511], ["O", "4a", 0.1327, 0.0114, 0.2718], ["O", "4a", 0.2498, 0.3383, 0.5042], ["F", "4a", 0.2284, 0.9281, 0.4684]]}}, "values": {"formation_energy_eV_per_atom": -2.624, "energy_above_hull_meV_per_atom": 0, "cohesive_energy_eV_per_atom": 6.46, "band_gap_eV": 7.2, "gap_is_direct": true, "least_direct_gap_eV": 7.2, "density_g_per_cm3": 2.21, "volume_Å3_per_atom": 10.38, "magnetic_order": "none", "dimensions_of_bonding": 3, "is_polar": true, "nearest_neighbours_Å": {"B–O": 1.34, "B–F": 1.44, "Li–O": 1.96}, "neighbours": {"Li": "4 O at 1.96 to 2.09 Å and 1 F at 2.02 Å", "B1, B2, B3, B5 and B6": "3 O at 1.34 to 1.39 Å", "B4": "1 F at 1.44 Å and 3 O (2 at 1.45 and 1 at 1.47 Å)", "O1, O3, O7, O8 and O9": "2 B at 1.34 to 1.45 Å (119 to 135° apart)", "O2, O4, O5 and O6": "2 B at 1.34 to 1.47 Å (118 to 133° apart) and 1 Li at 1.96 to 2.09 Å", "F": "1 B at 1.44 Å and 1 Li at 2.02 Å"}, "shortest_distances_of_other_pairs_Å": {"Li–Li": 3.91}, "lowest_mixture_of_other_formulas": [{"formula": "Li2B6O9F2", "space_group": "Cc", "share_of_atoms": 0.559, "formation_energy_eV_per_atom": -2.683, "structure_is_from": "the Materials Project"}, {"formula": "B2O3", "space_group": "P3_121", "share_of_atoms": 0.441, "formation_energy_eV_per_atom": -2.544, "structure_is_from": "the Materials Project"}], "energy_above_that_mixture_meV_per_atom": -2}, "notes_on_the_results": {"notes": ["Through its 4 O and 1 F, Li shares an edge with 1 B, and corners with 7 B. Through its 3 O, B1 shares corners with 2 Li and 3 B (B–O–B 118 to 120°). Through their 3 O, B2, B3, B5 and B6 each share corners with 1 Li and 3 B (B–O–B 118 to 135°). Through its 3 O and 1 F, B4 shares an edge with 1 Li, and corners with 1 Li and 3 B (B–O–B 120 to 133°).", "The relaxed crystal is itself among the listed phases, one from the Materials Project, and the Materials Project or the COD lists a sample in its space group.", "No moments survive from a start with parallel spins.", "The band gap is direct, at Γ."]}, "run_times": {"relaxation_and_ground_state": ["The learned potential PET-MAD, first guess at the structure, which DFT may not use (68 atoms): 37 s on 4 vCPUs (Intel Xeon).", "r²SCAN single point, 2 runs (68 atoms): 24 s (3×3×3 k-mesh, spin-polarised) and 25 s (72 k-points) on 16 vCPUs (AMD EPYC).", "r²SCAN relaxation (68 atoms, 3×3×3 k-mesh, 6 steps): 24 s on 16 vCPUs (AMD EPYC).", "r²SCAN single point with band energies, 2 runs (68 atoms, 3×3×3 k-mesh): 14 s (bands at 4 k-points) and 34 s (bands at 40 k-points) on 16 vCPUs (AMD EPYC).", "Together these used 35 vCPU-minutes."]}}